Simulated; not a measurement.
{"property": "energy of a planar fault", "host": "Cu3Au", "host_structure": "L1₂", "fault": "superlattice intrinsic stacking fault on (1 1 1), with a shift of 1/3[-1 -1 2]", "condition": "−3% of normal strain", "series": ["The superlattice intrinsic stacking fault on (1 1 1), with a shift of 1/3[-1 -1 2] in L1₂ Cu3Au, by normal strain"], "definition": "The energy is the excess over the perfect crystal, for each unit of the fault's area. The strain lies along the normal, with the plane's lattice held, and the crystal free to shear. Every functional's energy is at r²SCAN's constant normal stress, and counts the work done against that, which is most of the strain's effect, so their agreement on it says little.", "method": "r²SCAN, with plane waves and PAW, in a periodic cell of 44 atoms with no vacuum, and one fault in its 23 Å. Its structure was searched for in the unstrained neutral crystal. The learned potential PET-MAD relaxed 4 shaken starts, and 4 in cells doubled in the plane. r²SCAN relaxed the ideal structure, the potential's lowest and a shake of the best, with the atoms and the cell's third vector free. No atom was added or removed. The best was then shaken and relaxed again with the normal strain, so a quite different form that this favours would be missed. The plane waves faded out smoothly about a cutoff of 450 eV, with Gaussian smearing of 0.2 eV, and energies are taken to zero width. It was relaxed on 8×8×2 k-points, and its energy is on 15×15×4. The DFT code's search for lower electronic states ran on each final structure, on the coarser mesh, and included magnetic ones. PBEsol, RPBE and LDA repeated it as single points on r²SCAN's structures, at 360, 360 and 360 eV. The structures were scaled by 0.994 for PBEsol, 1.024 for RPBE and 0.983 for LDA, which brings the pure host to that functional's own volume. There is no spin–orbit coupling, and no vibration or temperature. Neighbours are listed out to 3.22 Å, or to 1.22 times the nearest one's distance if that is more.", "known_errors": "This method missed its check against measurements. On 15 faults in eight ordered metals the median error was 41% (57 mJ/m²), 13 were too high, seven of them twofold or more, and only 52 of 75 pairs were in the right order. Cells half as long again moved 14 faults' energies by 1.2 mJ/m² (0.5%) on average, and at most by 9 (2.5%). A search with about three times the starts changed none of 19 boundaries drawn at random. A metal's expansion is an estimate, corrected by the finer mesh's stress and a guessed stiffness, and can differ by 0.05 Å from its relaxed structure's. The effect of strain or of carriers hasn't been checked against measurements.", "fault_energy_mJ_per_m2": {"r2SCAN": 72.6, "PBEsol": 86.1, "RPBE": 66.5, "LDA": 90.9}, "agreement": "The methods agree on the sign. They span 24.4, or 31% of their mean size.", "at_the_fault_r2SCAN": {"energy_for_each_cell_of_the_plane_meV": 109.4, "area_of_that_cell_ang2": 24.15, "on_the_coarser_mesh_mJ_per_m2": 82.9, "expansion_along_the_normal_ang": 0.0, "nearest_inequivalent_atoms": [{"element": "Cu", "height_ang": -3.15, "neighbours_ang": "2 Cu at 2.566, 2 Cu at 2.578, 1 Au at 2.589, 1 Au at 2.601, 2 Cu at 2.637, 2 Au at 2.640, 2 Cu at 2.644", "bader_charge_e": 0.19}, {"element": "Cu", "height_ang": -1.06, "neighbours_ang": "2 Cu at 2.525, 2 Cu at 2.558, 2 Cu at 2.566, 1 Au at 2.608, 1 Au at 2.619, 2 Au at 2.641, 2 Cu at 2.756", "bader_charge_e": 0.18}, {"element": "Au", "height_ang": 1.02, "neighbours_ang": "3 Cu at 2.601, 3 Cu at 2.619, 6 Cu at 2.641", "bader_charge_e": -0.56}, {"element": "Cu", "height_ang": 1.04, "neighbours_ang": "2 Cu at 2.525, 2 Cu at 2.558, 2 Cu at 2.566, 1 Au at 2.608, 1 Au at 2.619, 2 Au at 2.641, 2 Cu at 2.756", "bader_charge_e": 0.18}, {"element": "Au", "height_ang": 3.11, "neighbours_ang": "3 Cu at 2.596, 3 Cu at 2.608, 6 Cu at 2.640", "bader_charge_e": -0.57}, {"element": "Cu", "height_ang": 3.13, "neighbours_ang": "2 Cu at 2.566, 2 Cu at 2.578, 1 Au at 2.589, 1 Au at 2.601, 2 Cu at 2.637, 2 Au at 2.640, 2 Cu at 2.644", "bader_charge_e": 0.19}, {"element": "Cu", "height_ang": 5.21, "neighbours_ang": "2 Cu at 2.578, 1 Au at 2.591, 2 Cu at 2.591, 1 Au at 2.596, 2 Au at 2.640, 4 Cu at 2.640", "bader_charge_e": 0.19}, {"element": "Au", "height_ang": 5.22, "neighbours_ang": "6 Cu at 2.587, 6 Cu at 2.640", "bader_charge_e": -0.57}]}, "perfect_crystal_r2SCAN": {"space_group": "Pm-3m (221)", "unstrained_cell_to_which_the_indices_refer": {"a_ang": 3.734, "b_ang": 3.734, "c_ang": 3.734, "alpha": 90.0, "beta": 90.0, "gamma": 90.0}, "bulk_modulus_at_fixed_shape_and_sites_GPa": 161, "stress_xx_yy_zz_GPa_tension_positive": [-3.8, -3.8, -8.9], "atoms": [{"element": "Cu", "neighbours_ang": "2 Au at 2.588, 4 Cu at 2.588, 2 Au at 2.640, 4 Cu at 2.640", "bader_charge_e": 0.19}, {"element": "Au", "neighbours_ang": "6 Cu at 2.588, 6 Cu at 2.640", "bader_charge_e": -0.57}]}, "structure_r2SCAN": {"space_group": "P-3m1 (164)", "cell_ang": [[5.281, 0.0, 0.0], [2.64, 4.573, 0.0], [0.0, 0.0, 23.0]], "atoms_ang": ["Cu 3.959 3.813 1.057", "Cu 5.280 1.526 1.057", "Cu 6.600 3.813 1.057", "Au 2.639 1.527 1.054", "Cu 3.956 0.766 3.149", "Cu 2.639 3.047 3.149", "Cu 1.322 0.766 3.149", "Au 5.280 3.051 3.150", "Cu 1.319 2.289 5.245", "Cu 2.639 0.002 5.245", "Cu 3.959 2.289 5.245", "Au -0.001 0.002 5.234", "Cu 3.961 3.812 7.325", "Cu 5.280 1.529 7.325", "Cu 6.598 3.812 7.325", "Au 2.639 1.527 7.347", "Cu 4.017 0.731 9.413", "Cu 2.639 3.118 9.413", "Cu 1.261 0.731 9.413", "Au 5.280 3.051 9.435", "Cu 3.902 3.847 11.515", "Cu 5.280 1.460 11.515", "Cu 6.658 3.847 11.515", "Au 2.639 1.527 11.493", "Cu 3.958 0.765 13.602", "Cu 2.639 3.049 13.602", "Cu 1.321 0.765 13.602", "Au 5.280 3.051 13.581", "Cu 1.319 2.289 15.683", "Cu 2.639 0.002 15.683", "Cu 3.959 2.289 15.683", "Au -0.001 0.002 15.694", "Cu 3.962 3.811 17.779", "Cu 5.280 1.530 17.779", "Cu 6.597 3.811 17.779", "Au 2.639 1.527 17.778", "Cu 3.960 0.764 19.871", "Cu 2.639 3.051 19.871", "Cu 1.319 0.764 19.871", "Au 5.280 3.051 19.874", "Cu 1.319 2.289 21.964", "Cu 2.639 0.002 21.964", "Cu 3.959 2.289 21.964", "Au -0.001 0.002 21.964"]}, "run_times": ["r²SCAN relaxation of the perfect crystal, in the DFT code (4 atoms): 24 s on 8 vCPUs (AMD EPYC).", "a search of a boundary's structures on the learned potential PET-MAD (44 atoms): 53 s on 16 vCPUs (AMD EPYC).", "r²SCAN relaxation of a fault, with single points of it and of the perfect crystal, in the DFT code (44 atoms): 1,644 s on 16 vCPUs (Intel Xeon).", "r²SCAN relaxation of a fault under its strain or carriers, with single points of it and of the perfect crystal, in the DFT code (44 atoms): 4,968 s on 16 vCPUs (Intel Xeon).", "PBEsol search for the perfect crystal's volume, in the DFT code (4 atoms): 5 s on 8 vCPUs (AMD EPYC).", "PBEsol single points on r²SCAN's structures, in the DFT code (44 atoms): 652 s on 16 vCPUs (Intel Xeon).", "RPBE search for the perfect crystal's volume, in the DFT code (4 atoms): 9 s on 8 vCPUs (AMD EPYC).", "RPBE single points on r²SCAN's structures, in the DFT code (44 atoms): 222 s on 16 vCPUs (AMD EPYC).", "LDA search for the perfect crystal's volume, in the DFT code (4 atoms): 6 s on 8 vCPUs (AMD EPYC).", "LDA single points on r²SCAN's structures, in the DFT code (44 atoms): 964 s on 16 vCPUs (Intel Xeon)."]}